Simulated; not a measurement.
{"formula": "SrBi2Nb2O9", "space_group": "Cmc2_1", "property": "the gap and the moments in a hybrid functional", "method": {"name": "a hybrid functional, starting from the crystal as relaxed in r²SCAN", "program": "dft", "settings": {"hybrid": "PBE0"}, "run_in": "PBE0", "as_run": ["The DFT code calculated the crystal as relaxed in r²SCAN, with no atom moved, in PBE0, which has 25% exact exchange at every range, with the rest of exchange and correlation from PBE."], "in_general": "Bands and any moments are made self-consistent in the hybrid from the ground state's magnetic order, with atoms held and without spin–orbit coupling. The less a crystal screens, the more exact exchange it needs. In our tests against 125 nonmagnetic solids' measured gaps, HSE06 was mostly nearer where PBE0 gave under 5 eV, which averaged 0.5 too wide. PBE0 was nearer above. Beyond 6.5 eV both fell short. The DFT code gives the levels and the moments, and our own scripts find the band edges among them.", "caveats": ["Spin–orbit coupling, which is left out, may narrow this gap. In our tests on 266 insulators with bismuth, pooled over methods from PBE and r²SCAN to hybrids and G₀W₀, it took 0.45 eV off the gap in the median, and up to 1.7."]}, "notes": ["The DFT code calculated the crystal as relaxed in r²SCAN, with no atom moved, in PBE0, which has 25% exact exchange at every range, with the rest of exchange and correlation from PBE."], "values": {"band_gap_by_PBE0_in_eV": 4.38}, "structure": {"cell": {"a": 24.981, "b": 5.573, "c": 5.591}, "sites": [["Sr", "4a", 0, 0.25, 0], ["Bi", "8b", 0.1998, 0.2188, 0.078], ["Nb", "8b", 0.0835, 0.2504, 0.4966], ["O", "4a", 0, 0.297, 0.4636], ["O", "8b", 0.0675, 0.0188, 0.7378], ["O", "8b", 0.0847, 0.4754, 0.1987], ["O", "8b", 0.1567, 0.1833, 0.4613], ["O", "8b", 0.2501, 0.479, 0.2829]], "relaxed_in": "r²SCAN", "starting_structure": "a calculated one from the Materials Project"}, "notes_on_the_results": {"notes": ["Band gap (PBE0): 4.38 eV, direct, at the zone-boundary point k = (1, 0, 0). Spin–orbit coupling, which is left out, may narrow this gap. In our tests on 266 insulators with bismuth, pooled over methods from PBE and r²SCAN to hybrids and G₀W₀, it took 0.45 eV off the gap in the median, and up to 1.7. r²SCAN's own gap is 2.82 eV, and direct. Here k is in the reciprocal axes of the conventional cell."]}, "run_times": {"this_calculation": ["PBE0 single point with band energies, 2 runs (28 atoms, 36 k-points): 66 s (bands at 3 k-points) and 93 s (bands at 1 k-point) on 16 vCPUs."]}}